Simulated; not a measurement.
{"formula": "InGeTe3", "space_group": "P2_1/m", "property": "electric field gradients and quadrupole couplings", "method": {"name": "r²SCAN+rVV10", "program": "dft", "known_error": "In our tests on 74 crystals, 83 quadrupole couplings of various elements lay typically 10% from the measured ones, and within 25% four times in five, though small ones can be far off."}, "notes": ["The gradients are for atoms at rest. Vzz is the tensor's principal value of largest size. A coupling is the size of eQVzz/h, for the isotope's tabulated quadrupole moment Q (Stone, IAEA, INDC(NDS)-0833, 2021). A site's number counts its element's sites in the structure's order.", "Spin–orbit coupling is left out, which can move the gradients at and beside In and Te. In our tests it moved some heavy elements' by next to nothing, and Bi's in Bi₂Se₃ by over half."], "caution": "Some of these results are doubtful; see the notes after them.", "values": {"sites": {"In": {"Vzz_1e21_V_per_m2": -7.82, "asymmetry": 0.39, "Vzz_axis": "towards a neighbouring Te", "isotope": "115In", "quadrupole_coupling_size_MHz": 146, "highest_NQR_line_MHz": 24.0}, "Ge": {"Vzz_1e21_V_per_m2": 0.85, "asymmetry": 0.19, "isotope": "73Ge", "quadrupole_coupling_size_MHz": 4.05, "highest_NQR_line_MHz": 0.673}, "Te1": {"Vzz_1e21_V_per_m2": 22.4, "asymmetry": 0.77}, "Te2": {"Vzz_1e21_V_per_m2": -6.94, "asymmetry": 0.01}, "Te3": {"Vzz_1e21_V_per_m2": -29.6, "asymmetry": 0.87}}}, "structure": {"cell": {"a": 5.653, "b": 4.275, "c": 12.799, "beta": 93.37}, "sites": [["In", "2e", 0.0258, 0.25, 0.3803], ["Ge", "2e", 0.7533, 0.25, 0.9431], ["Te", "2e", 0.2368, 0.25, 0.907], ["Te", "2e", 0.2875, 0.25, 0.5827], ["Te", "2e", 0.3155, 0.25, 0.2147]], "relaxed_in": "r²SCAN+rVV10", "starting_structure": "a calculated one from the Alexandria database"}, "ground_state": {"method": "r²SCAN+rVV10", "program": "dft", "energy_above_hull_meV_per_atom": 109, "magnetic_order": "none"}, "notes_on_the_results": {"notes": ["By Löwdin's projections, In's p orbital along the axis of Vzz holds 0.62 electrons, and the two across it 0.55 each on average. These counts move charge from anions to cations, so they compare only between sites with like neighbours, and to about 0.03 electron. In our tests an imbalance of under 0.2 electron followed the gradient poorly.", "At Ge, Te1, Te2 and Te3, a coarser mesh of k-points may change the gradient by up to a quarter, or by 0.04 × 10²¹ V/m² where it is small.", "Where the asymmetry is near 1, Vzz's sign and axis say little.", "The remaining notes are on the crystal's structure and ground state.", "The crystal lies 109 meV per atom above another structure of this formula, one built by analogy with a form of InSiTe₃, in space group P-31m."]}, "run_times": {"this_property": ["r²SCAN+rVV10 single point with electric field gradients, 2 runs (10 atoms): 30 s (648 k-points) and 35 s (1,320 k-points) on 16 vCPUs (AMD EPYC).", "r²SCAN+rVV10 single point (10 atoms, 288 k-points): 19 s on 16 vCPUs (AMD EPYC).", "Together these used 22 vCPU-minutes."]}}